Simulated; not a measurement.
{"formula": "BaAg2MnS4", "space_group": "I222", "property": "lattice thermal conductivity", "of": {"temperature_K": 600}, "method": {"name": "the phonons' Boltzmann equation with three-phonon, four-phonon and isotope scattering but none by electrons or spins, and wave-like tunnelling between branches, on forces from r²SCAN", "program": "The DFT code, phono3py 4.13 and FourPhonon 1.3, with our own scripts for the force constants", "known_error": "In our tests near 300 K, some in PBEsol, crystals that were too anharmonic for this method or had imaginary modes came out at 0.3 to 4 times the measured value."}, "notes": ["The crystal is taken as perfectly ordered, and any mixing of its elements on one kind of site, as in a solid solution, would usually lower the conductivity, and greatly if their masses differ widely.", "The supercells' electrons are smeared by 0.2 eV, which weakens any anomaly that comes from the Fermi surface.", "Wavevectors q are in the reciprocal axes of the conventional cell.", "The remaining notes are on the crystal's structure and ground state.", "Without a U, r²SCAN can turn an insulating sulfide or selenide with moments into a metal, as r²SCAN did GaV₄S₈ in our tests, though most such metals had no gap in HSE06 either.", "r²SCAN can give a metal moments that are too large, or that the real one lacks, and can choose the wrong order."], "caution": "Some of these results are doubtful; see the notes after them.", "values": {"conductivity_W_per_m_K": null}, "structure": {"cell": {"a": 6.328, "b": 7.123, "c": 8.128}, "sites": [["Ag", "4i", 0, 0, 0.3065], ["Ba", "2b", 0.5, 0, 0], ["Mn", "2d", 0, 0.5, 0], ["S", "8k", 0.1797, 0.302, 0.166]], "relaxed_in": "r²SCAN", "starting_structure": "a calculated one from the Alexandria database"}, "ground_state": {"method": "r²SCAN", "program": "dft", "energy_above_hull_meV_per_atom": 70, "magnetic_order": "ferromagnetic"}, "notes_on_the_results": {"notes": ["The conductivity isn't settled, since in displacements as large as thermal motion's at 600 K the cubic forces are 37.5% of the harmonic ones, and we trust force constants of the lattice at rest only up to 30%. The fitted force constants give no imaginary phonon.", "Its phonons' widths are on average 26.8% of their frequencies, counting none as over 100%, where we trust this perturbation theory only up to 8%. Without four-phonon scattering, whose calculated rates are unsure once they are so high, the mean width would be 11.5%. The solution itself came to 0.33 W/(m K), as a mean over directions. That and the figures below may be far off, and count as no values. In our tests, crystals that were too anharmonic mostly came out at 0.4 to 0.9 times their measured conductivities, but CuI at 4 times. The force constants were fitted to the forces in 174 randomly displaced supercells, without the long-range forces of Born charges, which need a gap.", "By direction, the solution came to 0.35 W/(m K) along a, 0.36 along b and 0.27 along c.", "The forces are those of the ferromagnetic state that was calculated, at 0 K. Heat that the spins carry is left out, and so is their scattering of phonons. That scattering would lower the lattice's part, above all where the spins are disordered. In r²SCAN the crystal has no gap, or one of under 0.1 eV. Heat that electrons carry, which is most of a good metal's, is left out, and so is their scattering of phonons. In our test, InAs, InSb and black phosphorus, whose calculated gaps are under 0.1 eV, came within 13% of their measured conductivities. Cu, TiC and θ-TaN came within 15% of the lattice's part in published calculations that have that scattering, but W was 4 times as high. Al was about 2 to 3.5 times as high as published even without it. TiN, HfN, TaC and NbC, which were checked for their high values, were 4 to 9 times as high as published lattice parts.", "The heat capacity is 1.78 MJ/(m³ K). In displacements as large as classical thermal motion's, the cubic forces are 38% of the harmonic ones. The strongest bonds set that figure, which says little of a loosely held atom. Over all the modes, most of which carry little heat, the phonons' widths are on average 26.8% of their frequencies, and would be 11.5% without four-phonon scattering. Four-phonon collisions make 43% of the scattering of those that carry the heat.", "Half of the heat is carried by phonons below 56 cm⁻¹, and nine tenths below 205, in a spectrum that reaches 359 and whose widest gap runs from 272 to 315. Half is carried by free paths of over 0.54 nm, in modes that hold 3.0% of the heat capacity. Half is carried by phonons that are faster than 1.3 km/s, and half by those that live longer than 0.52 ps. These medians follow whichever modes still carry the heat, so more scattering can raise them.", "By frequency, in steps of 25 cm⁻¹ from zero, the shares of the heat are 36, 11, 19, 12, 4, 2, 3, 2, 4 and 3%, with 4% above 250. By branch, counted from the lowest at each wavevector, the first 6 carry 20, 24, 3, 3, 5 and 5%, and the other 18 together 40%.", "These are the 8 modes with the largest shares of the heat on this mesh of 1,386 wavevectors, each with its number of equivalent wavevectors, its frequency, speed and lifetime, and their joint share: branch 2 at q = (0, 0, 1/7), ×2, 10 cm⁻¹, 1.8 km/s, 15 ps, 3.4%; branch 1 at q = (0, 0, 1/7), ×2, 8 cm⁻¹, 1.3 km/s, 23 ps, 2.9%; branch 2 at q = (1/11, 1/9, 1/7), ×8, 17 cm⁻¹, 1.8 km/s, 3.7 ps, 2.3%; branch 2 at q = (1/11, 0, 1/7), ×4, 15 cm⁻¹, 1.9 km/s, 4.8 ps, 2.1%; branch 1 at q = (0, 1/9, 0), ×2, 9 cm⁻¹, 1.7 km/s, 12 ps, 2.0%; branch 2 at q = (0, 1/9, 0), ×2, 12 cm⁻¹, 2.2 km/s, 6.7 ps, 2.0%; branch 1 at q = (1/11, 0, 0), ×2, 6 cm⁻¹, 1.3 km/s, 17 ps, 1.7%; branch 2 at q = (1/11, 0, 0), ×2, 11 cm⁻¹, 2.1 km/s, 5.9 ps, 1.5%. The modes nearest Γ also stand for the longer waves that the mesh misses, so their shares, and those of the lowest frequencies, depend on the mesh. The four-phonon rates are sampled at random, so the lifetime and share of a mode that is scattered mostly that way can be far off.", "It would be 44% higher without four-phonon scattering, the same with one isotope of each element, and the same by relaxation times. Tunnelling between modes gives 71% of it, or 0.23 W/(m K), which is left out of the shares of the heat above. Our own correction for the longest sound waves, which phono3py's mesh samples poorly, gives 3% of the conductivity. In grains of 100 nm, whose walls scatter every phonon, it is 0.32 W/(m K), or 97% as much. That includes 0.23 W/(m K) of tunnelling, which was calculated again with the walls' scattering added to the modes' widths. Of the heat in those grains, tunnelling aside, half is carried below 59 cm⁻¹ and nine tenths below 209, and the lowest three branches carry 44%. With tunnelling, the conductivity within such a grain is 0.35 W/(m K) along a, 0.36 along b and 0.26 along c. Tunnelling isn't calculated again for the mean values without four-phonon scattering and with one isotope of each element, but is held at 0.23 W/(m K).", "By the fitted force constants, the lowest optical mode at Γ is 40 cm⁻¹, moving the atoms mostly along c, with 100% of its kinetic energy on Ag; and the lowest mode of the waves that double the cell, at the zone-boundary point q = (0, 0, 1), is 31 cm⁻¹, with 47% of its kinetic energy on Ag, 33% on Mn and 16% on S. Under 40 cm⁻¹ the fit can be off by tens of cm⁻¹, and can hide a weak instability. A mode can be low because its atoms are heavy, so these shares needn't show which atom is held most loosely.", "At 600 K its phonons are strongly damped. Heat then also shifts their frequencies, which is left out, and can change the value by a third or more.", "A separate calculation of its harmonic spectrum, by frozen waves, found no imaginary mode at its own wavevectors."]}, "run_times": {"this_property": ["Drawing of randomly displaced supercells: 1 s on 4 vCPUs (Intel Xeon).", "r²SCAN single point, 182 runs (spin-polarised): from 10 s (24 atoms, 24 k-points) to 3.7 min (40 atoms, 72 k-points) on 16 vCPUs, summing to 2.2 h.", "phono3py and FourPhonon, phonon Boltzmann transport with three-phonon scattering and randomly sampled four-phonon processes, after a fit of force constants to given forces (8 atoms, 1,386 three-phonon q-points): 5.6 min on 16 vCPUs (AMD EPYC).", "Together these used 37 vCPU-hours."]}}